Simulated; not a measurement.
{"formula": "Bi14Mo5O36", "space_group": "C2", "property": "Seebeck coefficient against doping and temperature", "of": {"carriers": "electrons"}, "method": {"name": "Boltzmann equation at a constant relaxation time, on r²SCAN's bands with spin–orbit coupling", "program": "The DFT code and BoltzTraP2 26.3.1", "known_error": "In our only tests with gaps over 1 eV in r²SCAN, on three oxides and TiCoSb, whose gaps reach 2.2 eV, it fell short of all 14 measured coefficients, typically by a third. Our checks add no k-points between the lines that a note describes, so a value can occasionally be off by several times what they show, above all where many bands cross near an edge, as in a supercell."}, "notes": ["Each mass is that of one parabolic band with as many electrons and the same conductivity or Seebeck coefficient.", "The values without an axis are for grains of all orientations side by side. In so low a symmetry the axes are the conductivity's principal ones, which are found anew at each doping and temperature.", "While one sign of carrier conducts, the coefficient depends on how the relaxation time changes with energy, and not on its length. The second set of values has scattering in proportion to the density of states, which in doped crystals missed measurements by more, nearly always falling short, and sometimes had the wrong sign.", "The highest power factor is sought among the dopings of 10¹⁷ to 10²¹ per cm³ that give the coefficient the carriers' own sign, and leave the Fermi level within 0.5 eV of the gap.", "Doping only moves the Fermi level in the static crystal's bands, which is crude at 10²¹ per cm³. Phonon drag and polarons are left out, and whether the crystal can be so doped or so heated isn't calculated."], "caution": "Some of these results are doubtful; see the notes after them.", "structure": {"cell": {"a": 34.482, "b": 5.665, "c": 8.664, "beta": 99.48}, "sites": [["Bi", "4c", 0.0263, 0, 0.327], ["Bi", "4c", 0.0518, 0.5, 0.6067], ["Bi", "4c", 0.1049, 0.4772, 0.2676], ["Bi", "4c", 0.1301, 0.9735, 0.557], ["Bi", "4c", 0.1805, 0.0077, 0.2252], ["Bi", "4c", 0.2101, 0.5616, 0.5322], ["Bi", "4c", 0.2414, 0.0032, 0.8111], ["Mo", "2a", 0, 0.4906, 0], ["Mo", "4c", 0.0813, 0.9862, 0.94], ["Mo", "4c", 0.1611, 0.5157, 0.9007], ["O", "2b", 0, 0.2136, 0.5], ["O", "2b", 0, 0.7106, 0.5], ["O", "4c", 0.0137, 0.3199, 0.8451], ["O", "4c", 0.0393, 0.6707, 0.0896], ["O", "4c", 0.0451, 0.8552, 0.7942], ["O", "4c", 0.0683, 0.1389, 0.1049], ["O", "4c", 0.0733, 0.2666, 0.4287], ["O", "4c", 0.0764, 0.7555, 0.4466], ["O", "4c", 0.1052, 0.1895, 0.8351], ["O", "4c", 0.1181, 0.7768, 0.0165], ["O", "4c", 0.1282, 0.6139, 0.7291], ["O", "4c", 0.1497, 0.2128, 0.3777], ["O", "4c", 0.1525, 0.7272, 0.3924], ["O", "4c", 0.1559, 0.3711, 0.0839], ["O", "4c", 0.1918, 0.3157, 0.819], ["O", "4c", 0.195, 0.7467, 0.9577], ["O", "4c", 0.198, 0.9095, 0.6251], ["O", "4c", 0.2317, 0.7313, 0.3422], ["O", "4c", 0.2329, 0.2142, 0.3064]], "relaxed_in": "r²SCAN", "starting_structure": "a calculated one from the Materials Project"}, "values": {"net_doping_per_cm3": [1e+18, 1e+19, 1e+20, 1e+21], "seebeck_coefficient_microvolt_per_K": {"300 K": [-639, -441, -249, -81], "600 K": [-712, -513, -316, -120], "900 K": [-742, -543, -345, -145]}, "seebeck_coefficient_with_scattering_by_density_of_states_microvolt_per_K": {"300 K": [-547, -350, -163, -47], "600 K": [-664, -466, -271, -103], "900 K": [-719, -521, -324, -139]}, "seebeck_coefficient_by_axis_microvolt_per_K": {"best conducting": {"300 K": [-667, -470, -278, -108], "600 K": [-734, -536, -338, -137], "900 K": [-755, -556, -358, -154]}, "second": {"300 K": [-633, -435, -241, -54], "600 K": [-694, -495, -297, -97], "900 K": [-726, -528, -329, -130]}, "third": {"300 K": [-588, -390, -195, null], "600 K": [null, null, null, null], "900 K": [null, null, null, null]}}, "conductivity_over_relaxation_time_1e18_per_ohm_m_s": {"300 K": [0.005, 0.05, 0.46, 2.9], "600 K": [0.0029, 0.029, 0.28, 2.2], "900 K": [0.0021, 0.021, 0.2, 1.7]}, "conductivity_over_relaxation_time_by_axis_1e18_per_ohm_m_s": {"best conducting": {"300 K": [0.0063, 0.063, 0.6, 4.8], "600 K": [0.0045, 0.045, 0.45, 3.9], "900 K": [0.0036, 0.036, 0.35, 3.1]}, "second": {"300 K": [0.0058, 0.058, 0.54, 3.1], "600 K": [0.003, 0.03, 0.29, 2.0], "900 K": [0.002, 0.02, 0.2, 1.5]}, "third": {"300 K": [0.0028, 0.028, 0.24, null], "600 K": [null, null, null, null], "900 K": [null, null, null, null]}}, "fermi_level_above_the_conduction_band_bottom_eV": {"300 K": [-0.13, -0.07, -0.01, 0.07], "600 K": [-0.33, -0.21, -0.09, 0.05], "900 K": [-0.55, -0.37, -0.19, 0.01]}, "conductivity_mass_in_electron_masses": {"300 K": [5.6, 5.7, 6.2, 9.7], "600 K": [9.8, 9.8, 10, 13], "900 K": [13, 13, 14, 17]}, "seebeck_mass_in_electron_masses": {"300 K": [3.1, 3.1, 3.1, 2.8], "600 K": [2.7, 2.7, 2.7, 2.2], "900 K": [2.3, 2.3, 2.2, 1.9]}, "highest_power_factor_over_relaxation_time_1e10_W_per_m_K2_s": {"300 K": 3.3, "600 K": 4.0, "900 K": 4.0}, "doping_at_that_power_factor_per_cm3": {"300 K": 3e+20, "600 K": 4e+20, "900 K": 6e+20}, "seebeck_coefficient_at_that_power_factor_microvolt_per_K": {"300 K": -178, "600 K": -192, "900 K": -195}, "gap_of_these_bands_eV": 2.75}, "ground_state": {"method": "r²SCAN", "program": "dft", "energy_above_hull_meV_per_atom": 1, "magnetic_order": "none"}, "notes_on_the_results": {"notes": ["The electrons are so heavy that they may hop rather than move in bands, which the calculation assumes.", "The bands have a gap of 2.75 eV, against a gap of 2.85 eV without spin–orbit coupling.", "The sums count the calculated bands' states within 1.2 eV of the band edges, with BoltzTraP2's limit on the Fermi function's argument (fd._FD_XMAX) set to 60. For the second set, our script finds the mean squared velocity at each energy in bins of 0.005 meV, on up to eight randomly shifted k-meshes.", "BoltzTraP2 interpolated the bands from 236 k-points that symmetry leaves distinct, and misses further points near the edges by about 3 meV. The crystal's lattice planes lie up to 17.0 Å apart, so each k-point near a band edge was put on a line of 16 across the zone, at right angles to those planes. As a check, the sums were repeated with lines of half as many, and with a Fourier series that is smoother from one line to the next, each time with other random shifts. That changes the given tables of Seebeck coefficients and conductivities by 5% or less, with a coefficient's size taken as at least 86 μV/K and at most 500. Any that it changes by over 5%, or doesn't give, is null, as is an axis's coefficient wherever its conductivity is. So is any mass or power factor that rests on one, or itself changes by over 10%, or whose best doping isn't settled.", "The remaining notes are on the crystal's structure and ground state.", "Without spin–orbit coupling, a wide gap in r²SCAN of an oxide of Bi is typically within about 10% of the measured edge of absorption."]}, "run_times": {"this_property": ["r²SCAN+SOC single point with band energies, 2 runs (55 atoms, 15 k-points): 2.5 min (bands at 20 k-points) and 5.2 min (bands at 49 k-points) on 16 vCPUs (AMD EPYC).", "r²SCAN+SOC single point with band energies, 3 runs (55 atoms, 15 k-points): from 8.0 min to 9.0 min (both of those: bands at 70 k-points) on 16 vCPUs (Intel Xeon), summing to 25 min.", "BoltzTraP2, band interpolation and Boltzmann transport, 3 runs (55 atoms, 80 bands): from 42 s (122 irreducible k-points) to 82 s (236 irreducible k-points) on 4 vCPUs (AMD EPYC), summing to 3.2 min.", "Together these used 9.0 vCPU-hours."]}}